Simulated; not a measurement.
{"formula": "AgGaSe2", "space_group": "P-4m2", "property": "second-order optical susceptibility", "method": {"name": "r²SCAN perturbation theory to third order, for the electrons at low frequency with the ions held, on the structure from r²SCAN+rVV10", "program": "The DFT code, with our own scripts for the figures over directions", "known_error": "The error of these figures isn't known, since our tests against measurement counted no such run."}, "notes": ["The response has local fields but no excitons, and keeps r²SCAN's own gap, which is about 0.4 eV on its k-mesh, though a mesh can miss the band edges.", "The remaining notes are on the crystal's structure and ground state.", "r²SCAN+rVV10 puts Cu's and Ag's filled d levels too high, so such a compound's gap is typically 0.6 to 1.1 eV too narrow, and can close."], "caution": "Some of these results are doubtful; see the notes after them.", "values": {"powder_d_pm_per_V": null, "largest_d_with_pump_and_harmonic_polarised_alike_pm_per_V": null}, "structure": {"cell": {"a": 3.929, "c": 6.329}, "sites": [["Ag", "1a", 0, 0, 0], ["Ga", "1c", 0.5, 0.5, 0.5], ["Se", "2g", 0, 0.5, 0.2747]], "relaxed_in": "r²SCAN+rVV10", "starting_structure": "a calculated one from the Materials Project"}, "ground_state": {"method": "r²SCAN+rVV10", "program": "dft", "energy_above_hull_meV_per_atom": 35, "magnetic_order": "none"}, "notes_on_the_results": {"notes": ["This run failed a check, so its figures are only in these notes, as calculated, and aren't given as values. In r²SCAN+rVV10 the least direct gap is only 0.36 eV, under our limit of 0.7 eV, below which a response of third order depends strongly on the gap, and may not be converged.", "d = χ⁽²⁾/2 in pm/V, with x, y and z along a, b and c: d₃₁ = +26.5, and symmetry gives the rest.", "Kurtz and Perry's root mean square over orientations, as for a powder, is 22.4 pm/V. With the pump and its harmonic polarised alike, d reaches 30.6 pm/V, at θ = 55° from z and φ = 0° from x.", "The electrons' refractive index at low frequency is 2.898 for light polarised across c and 2.870 along it. Miller's ratio, the powder's d over the cube of the mean susceptibility of 7.35, is 0.057 pm/V. The run bounds its own numerical error at 0.11 pm/V in an entry of d.", "The remaining notes are on the crystal's structure and ground state.", "The crystal lies 35 meV per atom above another structure of this formula, a measured one (COD 1509351) in space group I-42d."]}, "run_times": {"this_property": ["r²SCAN DFPT Raman tensors and χ⁽²⁾ with their ground state (4 atoms, 144 k-points, 1,568-point k-mesh for the density and further k-points of its own for the field's response): 3.6 min on 16 vCPUs (AMD EPYC)."]}}